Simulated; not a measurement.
{"series": "cyclo[CH2CHCHCHCHCH]* → C6H6* + H* (C6H6 is benzene, C6H6) on Rh(111)", "what_changes": "the layer that covers the face", "about": "These values are gathered from the members' own records, and the series may have further members that aren't given here. A pair of members is compared in the methods that have both. The methods disagree on it if two put it in opposite orders, each by more than any stated margin, and it's otherwise too close to tell if one is within that margin. Signs are counted likewise. A percentage is null where the mean size is within the margin. Agreement between methods doesn't show that they're right.", "quantities": [{"quantity": "the top above the reactants, in eV", "methods_and_checks": ["Plane-wave PAW DFT. rev-vdW-DF2 made the structures and vibrations, from starts that learned potentials proposed, and r²SCAN+rVV10, optB88-vdW and RPBE are single points on those structures. optB88-vdW is close kin to rev-vdW-DF2, so their agreement shows little. RPBE has no dispersion, so it binds large fragments too weakly, to the slab and to each other. A star marks what is adsorbed. Energies are electronic, with no zero-point energy unless they say so. PET-MAD ran with D3 dispersion. A covered cell keeps its whole layer, and no barrier to getting through that is counted. Against 15 barriers of small molecules on Ru, Rh, Ir and NiAl, derived from measurements (three are those of functionals that match molecular beams, one of them RPBE), the mean absolute error was 0.41 eV (46% of the mean size) in rev-vdW-DF2, 0.50 (55%) in r²SCAN+rVV10, 0.35 (39%) in optB88-vdW and 0.16 (18%) in RPBE. On average rev-vdW-DF2 put the 7 from the gas 0.56 eV (77%) too low, the 5 splittings on the surface 0.29 eV (31%) too low and the 3 recombinations 0.28 eV (22%) too high. In rev-vdW-DF2, 29 differences between them of over 0.2 eV (0.87 on average) were 58% off, and 86% had the right sign. So rev-vdW-DF2 missed our pass mark (0.2 eV and 25%, with differences under 50% off and 85% right in sign). RPBE met it. Trends between faces are barely tested. No measured case had a halogen, a precursor or a large ligand, or was on Mo or a silicide. That check is of clean faces. Among spectators only two values were checked, water's binding among O on Ru and CO's barrier to burning among O on Rh (with 0.44 of a layer, against the measured 0.5), and the mean absolute error was 0.18 eV (20% of the mean size) in rev-vdW-DF2, 0.33 (37%) in r²SCAN+rVV10, 0.18 (21%) in optB88-vdW and 0.27 (30%) in RPBE. These are too few for a pass."], "members": [{"member": "none", "rev-vdW-DF2": 0.34, "r²SCAN+rVV10": 0.33, "optB88-vdW": 0.43, "RPBE": 0.44}, {"member": "CO*, 8 in the cell, or 7.9 a nm²", "note": "Its own record lists doubts.", "rev-vdW-DF2": 0.33, "r²SCAN+rVV10": 0.32, "optB88-vdW": 0.41, "RPBE": 0.44}], "agreement": {"margin": 0.05, "all methods but RPBE": {"on_each_member's_sign": {"agree": 2, "disagree": 0}, "on_each_pair's_order": {"agree": 0, "disagree": 0, "too_close_to_tell": 1}}, "all methods": {"on_each_member's_sign": {"agree": 2, "disagree": 0}, "on_each_pair's_order": {"agree": 0, "disagree": 0, "too_close_to_tell": 1}}, "r²SCAN+rVV10 against rev-vdW-DF2": {"on_each_member's_sign": {"agree": 2, "disagree": 0}, "on_each_pair's_order": {"agree": 0, "disagree": 0, "too_close_to_tell": 1}, "mean_difference": -0.01, "mean_absolute_difference_as_percent_of_the_mean_size": 3.0, "mean_absolute_difference_in_changes_between_members_as_percent_of_their_mean_size": null}, "optB88-vdW against rev-vdW-DF2": {"on_each_member's_sign": {"agree": 2, "disagree": 0}, "on_each_pair's_order": {"agree": 0, "disagree": 0, "too_close_to_tell": 1}, "mean_difference": 0.085, "mean_absolute_difference_as_percent_of_the_mean_size": 25.4, "mean_absolute_difference_in_changes_between_members_as_percent_of_their_mean_size": null}, "RPBE against rev-vdW-DF2": {"on_each_member's_sign": {"agree": 2, "disagree": 0}, "on_each_pair's_order": {"agree": 0, "disagree": 0, "too_close_to_tell": 1}, "mean_difference": 0.105, "mean_absolute_difference_as_percent_of_the_mean_size": 31.3, "mean_absolute_difference_in_changes_between_members_as_percent_of_their_mean_size": null}}}]}